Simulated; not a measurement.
{"formula": "UCo6Ge6", "space_group": "P6/mmm", "property": "phonon-limited electrical resistivity", "method": {"name": "An attempt at harmonic phonons and their coupling to each spin's electrons by linear response in PBEsol, without spin–orbit coupling", "program": "dft", "known_error": "It leaves out magnons and disorder of the spins, and in our tests it gave 0.24 to 0.79 times the measured resistivities of seven magnets that are ordered at 300 K, and Fe's current a polarisation of 21%, against 77% measured in a film (arXiv:2412.20531), but no crystal in those tests has f electrons among its bands."}, "notes": ["It's in PBEsol since we don't run r²SCAN's linear response on magnets.", "The remaining notes are on the crystal's structure and ground state.", "r²SCAN puts the magnetic metals Cr, Fe and Co too low in energy beside many of their compounds, so one that has been made can seem unstable, most of all where that element is among its competing phases.", "A partly filled 5f shell has several states in r²SCAN, and a calculation can end in one that is up to 0.1 eV per atom above the lowest, with another gap and another ranking of the magnetic orders. In our tests, r²SCAN's volumes for metals with moments on uranium ran from 4% too small to 7% too large.", "DFT can miss strong correlation in the 5f bands of uranium, so the real states at the Fermi level may be quite different.", "r²SCAN can give a metal moments that are too large, or that the real one lacks, and can choose the wrong order."], "caution": "The crystal's structure or ground state is in some doubt; see the notes after the results.", "structure": {"cell": {"a": 5.069, "c": 7.808}, "sites": [["U", "1a", 0, 0, 0], ["Co", "6i", 0.5, 0, 0.2521], ["Ge", "2c", "1/3", "2/3", 0], ["Ge", "2d", "1/3", "2/3", 0.5], ["Ge", "2e", 0, 0, 0.3469]], "relaxed_in": "r²SCAN", "starting_structure": "a calculated one from the Materials Project"}, "values": {"resistivity_300K_microohm_cm": null}, "ground_state": {"method": "r²SCAN", "program": "dft", "energy_above_hull_meV_per_atom": 122, "magnetic_order": "ferromagnetic"}, "notes_on_the_results": {"notes": ["No value is given. In PBEsol it has an imaginary harmonic phonon, of 13.0i meV at Γ. In this magnetic order the crystal may distort, or be held by its atoms' own motion, or the functional may be wrong. In that phonon, Co has 100% of the atoms' mean square displacement. That displacement is 100% in the plane of a and b. Of the mean square motion between Co and its nearest neighbours (Co and Ge), 10% is along the bonds and the rest across them. The run stops at the first phonon past about 2.5i meV, so any that it hadn't reached may be more strongly imaginary. For the linear response, the crystal was first relaxed again in PBEsol, where its volume is 1.8% smaller. The moments within its atoms' spheres are 24% below the ground state's, and its net moment is 2.23 μB per formula unit, against the ground state's 2.86. PBEsol treats the f electrons of U as ordinary band electrons, which is wrong where they are nearly localised.", "The remaining notes are on the crystal's structure and ground state.", "The ground state's moments on uranium are the spins alone, without the orbital moments that spin–orbit coupling brings. The real moments on uranium, and their order, may be quite different, and in many such metals they vanish."]}, "run_times": {"this_property": ["PBEsol single point, 2 runs (13 atoms, spin-polarised): 12 s (75 k-points) and 36 s (700 k-points) on 4 vCPUs (Intel Xeon).", "PBEsol relaxation (13 atoms, 320 k-points, spin-polarised, 5 steps): 66 s on 16 vCPUs (Intel Xeon).", "PBEsol DFPT electron–phonon coupling with its ground state and Boltzmann resistivity, stopped early after an imaginary phonon (13 atoms, 144 k-points, 18-point q-mesh, spin-polarised): 6.0 min on 60 vCPUs (Intel Xeon).", "Together these used 6.4 vCPU-hours."]}}